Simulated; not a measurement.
{"defect": "a dangling bond on N, backed by three Ga", "passivant": "O in place of the N", "place": "1.2 Å into the GaN from interface 2, the N face, (000-1), of GaN under Al₂SiO₅", "stack": "Al₂SiO₅ on GaN(0001)", "series": ["one dangling bond's passivants (at H166, a dangling bond on N, backed by three Ga) in a stack of Al₂SiO₅ on GaN(0001), by the passivant", "O in place of the N on the dangling bonds in a stack of Al₂SiO₅ on GaN(0001)"], "model": "The clean cell has 275 atoms and is 11.5 × 11.5 Å in the plane. It repeats 13 Å of GaN and 11 Å of amorphous Al₂SiO₅, with no vacuum. The cell is a periodic stack of 13 Å of GaN(0001), at its own r²SCAN lattice in the plane, and 11 Å of amorphous Al₂SiO₅, of about 2.8 g/cm³. The channel's two faces have 14 Ga–O, 7 N–Al, 5 N–Si, 3 N–H and 1 Ga–H bonds. The film has just enough oxygen to close every shell. The learned potentials NEP89 and PET-MAD melted the film and cooled it over about 110 ps, with restraints that kept the faces' chosen bonds, the layers and a small dipole, and kept it from crystallising. It was chosen from several such quenches for a clean gap and a weak field in the channel, in r²SCAN. r²SCAN made and undid 12 defects in it, to let it settle, and relaxed its atoms and its period. A real interface has many local structures, and this is only one model.", "method": "Plane-wave PAW DFT in our DFT code, with waves that fade out about a cutoff of 510 eV and end at 561, the one k-point (¼, ¼, ¼) and 0.01 eV of Gaussian smearing. The meta-GGA r²SCAN and the screened hybrid HSE06 each relaxed all the atoms, at a fixed lattice. The learned potential PET-MAD, which knows no charge, relaxed 12 starts of the bare defect and 17 with the passivant, and proposed their forms. Rough neutral single points, and then the relaxed states' orbitals, suggested which charges could be stable with the Fermi level between about -0.9 and 4.8 eV on HSE06's scale below. No charge past ±4 was tried, nor past ±2 in a cell that differs from the clean one only by an O atom or an added H. r²SCAN relaxed the likeliest forms, and any that were built by rule, with the charge +1, 0 or −1 when bare and +2, +1 or 0 with the passivant. HSE06 relaxed the lowest of them, and further starts. Each charge's lowest state was then solved again with a free spin and a search for lower electronic states. A charge counts only if it stays at the defect, and its periodic images are removed by this study's own solution of Komsa and Pasquarello's model for layered dielectrics. The single points are only of the charges that HSE06 holds. So small a cell can't show a shallow level. A layer's band edges are calculated apart, in the same functional on a k-mesh, and lined up by the potential at its inner atoms. They are the bulk material's, and lack a thin layer's confinement, though a monolayer's are those of the lone sheet. A crystal's have r²SCAN's shift from spin–orbit coupling, which nothing else has, and a glass's lie in the tails of its bands. No energy has vibrations or temperature.", "known_errors": "Against 10 measured activation energies of H₂'s reaction with dangling bonds and of the H's loss, with zero-point terms, HSE06 was 0.35 eV off on average (16% of their size). That missed our marks, but beat predicting no change between like cases. The others' mean misses were: HISS 0.36 eV (17%), r²SCAN 0.39 eV (18%). At the Si and Ge of a channel, its barriers counted from H₂ in the gas were on average 0.33 eV too low (21%), and its energies to free an H atom 0.48 eV too high (18%). Some of the measured barriers count from H₂ dissolved in the oxide, which could move that first error by 0.1 eV (6%) either way. Those are all in Si, SiGe, SiC or SiO₂, and no other material's, passivant's or step's energy was checked. r²SCAN's anharmonic X–H stretches were on average 2.6% from 12 measured ones, some of them on free surfaces. That failed our check, as it did no better between like cases than predicting no change. Against 10 measured levels of dangling bonds at Si and SiC under SiO₂, HSE06 was 0.58 eV off on average (28% of the gap). That failed our check, as it did no better between like cases than predicting no change. On Si its +1/0 levels were on average 0.31 eV too low (28%), and its 0/−1 levels 0.13 eV too high (12%). On SiC those of a C adatom over a second-layer C, which may not be the measured centre, were 2.01 eV too high (62%). On the hollow site, which was tried afterwards, its +1/0 level was 0.43 eV too low (13%), and its 0/−1 level 0.92 eV too high (28%). Against 46 measured levels of main-group defects in bulk crystals, placed in the middle of such stacks' channels, HSE06 gave a value for 43, and was 0.13 eV off on average (7% of the gap). That missed our marks, but beat predicting no change between like cases. Against 24 measured levels of transition metals placed likewise, HSE06 was 0.18 eV off on average (13% of the gap). That passed our check. Against 9 measured levels in insulators, which are less surely assigned, HSE06 gave a value for 7, and was 0.54 eV off on average (8% of the insulator's calculated gap), mostly too low. That missed our marks, but beat predicting no change between like cases. Against 36 measured valence offsets at insulators, HSE06 was 0.73 eV off on average (36% of their size), mostly too low. That missed our marks, but beat predicting no change between like cases. HSE06's isotropic hyperfine couplings were a median of 22% from 9 measured ones. That missed our marks, but beat predicting no change between like cases. A 4×4 k-mesh moved r²SCAN's formation energies of seven defects by up to 0.03 eV (about 1%) in a stack on Si that is 12 Å wide, and a Si vacancy's by 0.18 eV (about 5%) in one of 11 Å. The search for forms had one round unless the method says two, and it can miss a lower one, above all in a glass. After one round, a harder search put some charge over 0.1 eV lower in r²SCAN in 18 of 70 random defects, by 0.55 eV on average (19% of those formation energies) and up to 1.3. After two, a third round did so in 8 of 50 others, by 0.47 eV on average (23% of those formation energies) and up to 1.0. A state with fewer than two unpaired electrons had our DFT code's light search for lower electronic states, and its standard one lowered none of 180 such states. In 139 defects, VASP's r²SCAN levels on the same structures differed by 0.02 eV on average (0.8% of the first layer's HSE06 gap). In 73 cases drawn at random, a wider search from another seed found a passivated form over 0.1 eV lower in r²SCAN for 21, by up to 3.44 eV (74% of its binding energy). In 69 cases, VASP's r²SCAN binding energy on the same structures differed by 0.03 eV on average (0.5%).", "notes": ["With the passivant: None of the other charges that were tried gave HSE06 a deep level in that range. This cell can't show a shallow level."], "conventions": "Edges, levels and orbitals count from each functional's own valence edge of GaN, where that layer comes nearest to the bare defect. A built-in field makes that edge vary with depth, which moves any energy that changes the charge. A binding energy is what it takes to remove the passivant, and a reaction energy is negative where passivation gives energy off. An energy at an edge or at mid-gap has the Fermi level there in GaN, and each defect in its lowest held charge. Atoms keep their numbers in the clean stack, added ones follow those, and z runs across the layers. Each near atom is at its periodic image nearest the defect, so a bond may cross the cell's edge. An IAO charge is an atom's charge in our DFT code's intrinsic atomic orbitals.", "band_edges_eV": {"HSE06": {"GaN": {"valence": 0.0, "conduction": 3.21}, "amorphous Al₂SiO₅": {"valence": -0.95, "conduction": 4.77}}, "HISS": {"GaN": {"valence": 0.0, "conduction": 4.06}, "amorphous Al₂SiO₅": {"valence": -1.19, "conduction": 5.57}}, "TASK": {"GaN": {"valence": 0.0, "conduction": 3.11}, "amorphous Al₂SiO₅": {"valence": -0.77, "conduction": 5.75}}, "r²SCAN": {"GaN": {"valence": 0.0, "conduction": 2.36}, "amorphous Al₂SiO₅": {"valence": -0.7, "conduction": 3.91}}, "G₀W₀ from HSE06, in the bulk crystal, on HSE06's scale, with no like correction to the defect's levels": {"known_error": "G₀W₀'s edges aren't shown to be better than the hybrids'. It has no vertex terms or vibrations, its gap of Si is 1.41 eV, or 26% over the 1.12 measured at room temperature, and a start from r²SCAN made seven crystals' gaps 6 to 15% narrower.", "GaN": {"valence": -0.8, "conduction": 3.11}}}, "reaction_energy_at_mid-gap_eV": {"exchanging atoms with O₂ molecules and N₂ molecules": {"HSE06": -4.2, "HISS": -4.26, "r²SCAN": -4.01}}, "effect on the gap of GaN": {"bare, it has a deep level in the gap; with the passivant, it is neutral across the gap": ["HSE06", "HISS", "r²SCAN"]}, "lowest_held_charges_as_the_Fermi_level_rises_through_that_gap": {"bare": {"HSE06": ["0", "−1"], "HISS": ["0", "−1"], "TASK": ["0", "−1"], "r²SCAN": ["0", "−1"]}, "passivated": {"HSE06": ["0"], "HISS": ["0"], "r²SCAN": ["0"]}}, "charge_transition_levels_eV": {"bare": {"0/−1": {"HSE06": 1.37, "HISS": 1.81, "TASK": 0.84, "r²SCAN": 0.84}}, "passivated": "No deep level was found."}, "agreement_of_the_functionals": {"all_give_the_reaction_with_the_elements_one_sign": true, "all_give_one_effect_on_the_gap": true}, "bare_at_mid-gap_in_HSE06": [{"charge": "−1", "net_spin_moment_mu_B": 0, "atoms": [{"atom": "N2", "bonds_angstrom": {"Ga20": 1.851, "Ga23": 1.861, "Ga17": 1.862}, "bond_angles_degrees": [112.5, 113.0, 114.4], "iao_charge": -0.92, "iao_charge_in_the_clean_stack": -0.82}], "largest_move_of_a_host_atom_angstrom": {"within 5 Å": 0.26, "beyond": 0.12}, "localised_orbitals": [{"eV": 0.85, "spin": "both", "filling": 1.0, "share_on_the_near_atoms": 0.91, "largest_shares": {"N2": 0.63}}], "included_correction_for_periodic_images_eV": 0.12}], "passivated_in_HSE06": [{"charge": "0", "net_spin_moment_mu_B": 0, "atoms": [{"atom": "O276", "bonds_angstrom": {"Ga20": 1.898, "Ga23": 1.91, "Ga17": 1.915}, "bond_angles_degrees": [114.3, 115.1, 116.9], "iao_charge": -0.74}], "new_bonds_angstrom": {"Ga17–O276": 1.91, "Ga20–O276": 1.9, "Ga23–O276": 1.91}, "largest_move_of_a_host_atom_angstrom": {"within 5 Å": 0.07, "beyond": 0.03}, "included_correction_for_periodic_images_eV": 0.0, "near_atoms_angstrom": {"O276": [0.0, 0.0, 0.0], "Ga20": [1.79, 0.56, 0.31], "Ga23": [-0.33, -1.84, 0.41], "Ga17": [-1.35, 1.26, 0.52], "N35": [1.82, 0.51, 2.29], "Ga47": [0.06, -0.01, 3.0], "N38": [-0.39, -1.79, 2.37], "N32": [-1.3, 1.26, 2.44], "N5": [-2.14, -2.25, -0.15], "N3": [-0.89, 3.01, -0.1], "N6": [3.06, -0.71, -0.49], "N1": [-3.1, 0.72, -0.13], "N7": [2.21, 2.32, -0.33], "N9": [0.97, -3.08, -0.25], "O257": [0.53, 2.32, -2.34], "O259": [-2.36, -0.75, -2.46], "Al229": [-1.04, 2.83, -1.94]}}], "charges_tried_and_not_held_with_the_passivant": {"HSE06": {"+1": "a hole lay in the stack's own filled states, wholly or in part"}, "r²SCAN": {"+2": "a hole lay in the stack's own filled states, wholly or in part", "+1": "the charge or a change of bonds went elsewhere in the stack"}}, "run_times": ["r²SCAN relaxation in our DFT code, 8 runs (274 to 275 atoms): 88 to 537 s each on 16 vCPUs (AMD EPYC, AMD EPYC 9R45, Intel Xeon).", "search of the defect's forms with the learned potential PET-MAD, 2 runs (274 atoms): 166 to 239 s each on 16 vCPUs (AMD EPYC).", "r²SCAN single point with a search for lower states in our DFT code, 5 runs (274 to 275 atoms): 134 to 486 s each on 16 vCPUs (AMD EPYC, Intel Xeon).", "r²SCAN rough single points on the proposed forms in our DFT code, 3 runs (274 atoms): 28 to 422 s each on 16 vCPUs (AMD EPYC, Intel Xeon).", "HSE06 relaxation in our DFT code, 2 runs (274 to 275 atoms): 426 to 753 s each on 16 vCPUs (AMD EPYC, Intel Xeon).", "HSE06 single point with a search for lower states in our DFT code, 4 runs (274 to 275 atoms): 41 to 66 s each on one H200.", "HSE06 relaxation in our DFT code (274 atoms): 24 s on one H100.", "HSE06 relaxation in our DFT code, 2 runs (274 atoms): 18 to 32 s each on one H200.", "HISS single point with a search for lower states in our DFT code, 2 runs (274 atoms): 54 to 58 s each on one H200.", "HISS single point with a search for lower states in our DFT code, 2 runs (274 to 275 atoms): 55 to 75 s each on one H100.", "TASK single point with a search for lower states in our DFT code, 3 runs (274 to 275 atoms): 131 to 227 s each on 16 vCPUs (AMD EPYC).", "HSE06 relaxation in our DFT code (274 atoms): 2,258 s on 32 vCPUs (Intel Xeon).", "HSE06 single point with a search for lower states in our DFT code (274 atoms): 39 s on one H100."]}